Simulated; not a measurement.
{"formula": "Rb3SF", "space_group": "P4/mbm", "property": "Bader charges", "method": {"name": "r²SCAN+rVV10, with Bader's analysis of the density", "program": "our DFT code", "known_error": "In our tests on over 100 crystals, our DFT code's and VASP's mean charges of an element differed by 0.01 e in the median, and by about 0.3 e at most, in perchlorates, where our DFT code's match a calculation with all the electrons."}, "notes": ["A Bader charge is not an oxidation state: in a salt it's usually smaller, and in an alloy it also counts how the atoms share the space.", "Our own script averages the atoms' charges, and gives any maximum of the density on a bond between two like atoms of a non-metal or metalloid to those atoms.", "The remaining notes are on the crystal's structure and ground state.", "The gap in r²SCAN+rVV10 is typically 20 to 30% too narrow, by our tests."], "structure": {"cell": {"a": 7.392, "c": 5.342}, "sites": [["Rb", "2a", 0, 0, 0], ["Rb", "4h", 0.1926, 0.6926, 0.5], ["S", "2d", 0, 0.5, 0], ["F", "2b", 0, 0, 0.5]], "relaxed_in": "r²SCAN+rVV10", "starting_structure": "a calculated one from the Alexandria database"}, "values": {"mean_charges_e": {"Rb": 0.81, "S": -1.55, "F": -0.88}, "mean_basin_volumes_Å3": {"Rb": 27.6, "S": 47.9, "F": 15.2}}, "ground_state": {"method": "r²SCAN+rVV10", "program": "our DFT code", "energy_above_hull_meV_per_atom": 18, "magnetic_order": "none"}, "run_times": {"this_property": ["Our DFT code, r²SCAN+rVV10 single point with Bader charges (10 atoms, 175 k-points): 21 s on 4 vCPUs (Intel Xeon)."]}}